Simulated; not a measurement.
{"formula": "Sb2Te3", "space_group": "R-3m", "property": "point defect", "of": {"defect": "O on Te's site", "site": ["Te", "3a", 0, 0, 0]}, "method": {"name": "HSE06 supercell at one k-point, with the atoms relaxed from where r²SCAN+rVV10 left them after a search in PBEsol, and corrected for its size, with r²SCAN+rVV10's changes of energy in a larger supercell of 95 atoms", "program": "VASP 6.6.1, with our DFT code for the band gap and the permittivities, and pydefect 0.10.1 for the correction", "known_error": "This sort of defect wasn't checked systematically, but donors' levels deeper than 0.1 eV were 0.3 eV from measured ones on average, and anion vacancies' 0.5 eV; those tests had no larger supercell and no relaxation in the hybrid."}, "notes": ["An electron that might trap itself beside it wasn't sought. Only the nearest neighbours are listed, so longer bonds may be left out. An element's sites are numbered in the order in which the structure lists them.", "The remaining notes are on the crystal's structure and ground state.", "The ground state's two gaps alone don't show whether spin–orbit coupling has inverted the bands.", "Without spin–orbit coupling, a narrow gap in r²SCAN+rVV10 of a compound of Sb, Te, Hg or Tl can be too wide as well as too narrow.", "With spin–orbit coupling a gap in r²SCAN+rVV10 is usually too narrow, unless the bands are inverted, so it needn't be nearer the real one than the gap without."], "caution": "The crystal's structure or ground state is in some doubt; see the notes after the results.", "values": {"host_band_gap_eV": 0.45, "stable_charges": null, "transition_levels": [{"charges": "0/-2", "above_valence_band_eV": null, "below_conduction_band_eV": null}]}, "structure": {"cell": {"a": 4.284, "c": 30.999}, "sites": [["Sb", "6c", 0, 0, 0.3971], ["Te", "3a", 0, 0, 0], ["Te", "6c", 0, 0, 0.2148]], "relaxed_in": "r²SCAN+rVV10", "starting_structure": "a measured one from the Crystallography Open Database"}, "ground_state": {"method": "r²SCAN+rVV10", "program": "our DFT code", "energy_above_hull_meV_per_atom": 0, "magnetic_order": "none"}, "notes_on_the_results": {"notes": ["Charges from +2 to −2 were calculated, in a supercell of 50 atoms whose images lie 11.3 Å apart. There, at one mean-value k-point, away from Γ, VASP relaxed 37 defect structures with PBEsol, and then, with r²SCAN+rVV10, the best at each charge that the defect held. A relaxation stops, often at its first step in the second functional, once it is predicted to gain under 4 meV more in the first or 8 meV in the second, and that gain is counted. One that runs out of steps may have up to 50 meV left. The size correction (after Kumagai and Oba) uses a static permittivity of 26 to over 200 by axis, from our DFT code's perturbation theory with r²SCAN. That functional gives this crystal a direct gap of only 0.31 eV, so the permittivity is a rough one, from a coarse k-mesh that avoids the points of high symmetry. Each of two sites of Te had its own search through the charges. The numbers here are for the site Te1, on which the defect costs least in r²SCAN+rVV10, to within 0.1 eV, in mid-gap.", "VASP then relaxed the perfect cell and three of the defect's structures in HSE06, on the same lattice but without dispersion forces. The perfect cell's atoms moved by up to 0.06 Å, which gained 0.09 eV, and the defect's structures were given the same moves beforehand. The valence-band top is the perfect cell's highest level, moved by r²SCAN's step from its k-point to the true top. The gap of 0.45 eV is HSE06's by our DFT code on r²SCAN's structure, plus the 0.01 eV by which relaxing widened it at the cell's k-point. These values leave out spin–orbit coupling, which narrows the ground state's gap by 0.20 eV.", "With r²SCAN+rVV10, VASP also relaxed the states that are stable or nearly so in a larger supercell, of 95 atoms whose images lie 14.9 Å apart, and corrected them likewise. That changed their energies by −0.09 eV at 0 and −0.01 eV at −2. HSE06 wasn't run in that cell, and its energies at those charges are given the same changes.", "As the Fermi level rises through the gap, the defect's charge seems to go from 0 to −2. (0/−2) isn't settled: at a charge of −1, its hole might trap itself in so polar a crystal, and no distortion that would trap it was calculated. Whatever that state's energy, the charges 0 and −2 cross 0.29 eV above the valence-band top and 0.15 eV below the conduction-band bottom. The charge of 0 may not be stable at all, since the state at a charge of −1 may lie lower. No positive state was found to be stable in the gap (though the crossing (+2/0) lies only 0.39 eV inside the valence band).", "Counting from the valence-band top, the study from r²SCAN+rVV10's energies, in HSE06's gap of 0.44 eV on r²SCAN's structure, has (0/−2) unsettled at 0.19 eV.", "At a charge of 0, it has 3 Sb at 2.07 to 2.45 Å, where Te had 6 Sb at 3.15 Å, and lies 1.4 Å off the site. At a charge of −2, it has 3 Sb at 2.14 to 2.21 Å, where Te had 6 Sb at 3.15 Å, and lies 1.5 Å off the site, and one Sb atom has moved 0.8 Å towards the defect's site.", "At a charge of +2 it can rearrange, but the best such structure that was found misses being stable by 0.78 eV where it comes nearest: it has 2 Sb at 1.94 to 2.56 Å and 1 Te at 2.15 Å, where Te had 6 Sb at 3.15 Å, and lies 3.0 Å off the site, and one Te atom has moved 0.7 Å away from the defect's site.", "The defect's own relaxation in HSE06 gained 0.13 eV at +2, 0.10 eV at 0 and 0.12 eV at −2.", "The levels on the other site are only for information, and are from r²SCAN+rVV10's energies in the first supercell, counted from HSE06's valence-band top. On Te2 it costs 0.34 eV more in mid-gap, and has no level in the gap.", "The remaining notes are on the crystal's structure and ground state.", "Learned potentials relaxed some other structures of this formula and put them higher, and DFT didn't calculate them, so one may still be lower."]}, "run_times": {"this_property": ["Our DFT code, r²SCAN single point, 2 runs (5 atoms): 3 s (64 k-points) and 5 s (338 k-points) on 4 vCPUs (AMD EPYC 9R45).", "Our DFT code, r²SCAN single point with band energies (5 atoms, 169 k-points, bands at 88 k-points): 3 s on 16 vCPUs (Intel Xeon).", "Our DFT code, r²SCAN single point with band energies, 4 runs (5 atoms): from 3 s (121 k-points, bands at 4 k-points) to 5 s (169 k-points, bands at 23 k-points) on 4 vCPUs, summing to 16 s.", "Our DFT code, HSE06 single point with band energies (5 atoms, 100 k-points, bands at 8 k-points): 64 s on 16 vCPUs (AMD EPYC).", "Our DFT code, r²SCAN DFPT permittivity and Born charges with their ground state (5 atoms, 50 k-points): 73 s on 4 vCPUs (AMD EPYC).", "Our DFT code, r²SCAN DFPT Γ-point phonons with their ground state (5 atoms, 50 k-points): 2.5 min on 4 vCPUs (AMD EPYC).", "pydefect, finite-size charge corrections, 39 runs: 2 to 4 s each on 4 vCPUs, summing to 1.7 min.", "Its runs, timed or not, include those on the perfect crystal, and the semilocal search for the defect's structures."]}}